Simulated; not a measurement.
{"formula": "K2Po5", "space_group": "C2/m", "property": "relaxed structure and formation energy", "method": {"name": "r²SCAN+rVV10", "program": "our DFT code", "known_error": "On compounds with a large volume per atom in our tests, it missed measured formation enthalpies by 0.06 eV per atom and volumes by 1.7% on average."}, "notes": ["A learned potential took the relaxation's first steps, and DFT finished it. No distortion of lower symmetry was looked for, except any that an order of spins or orbitals brings, so the crystal may be unstable against one.", "The values with spin–orbit coupling rest on a further run, with no atom moved. All the others leave it out. In our tests on six compounds, our DFT code and VASP differed by 0.01 eV per atom on average in the coupling's effect on the formation energy.", "The hull is built from a list of measured and predicted phases of these elements, in the same method. Most of those were relaxed by a learned potential and then loosely by DFT, which in a few left the potential's cell as it was.", "Without spin–orbit coupling, which lowers free atoms of Tl, Pb, Bi and Po, the cohesive energy is too high.", "The density takes Po's mass number as 209.", "The states at the Fermi level are averaged over about 0.1 eV.", "A label such as Po1 counts that element's sites, in the structure's order.", "Nearly all the compounds of Po from which the hull is built are copies of like elements' compounds, so a missing competing phase is likelier than usual.", "Polonium has no stable isotope, so this crystal is radioactive."], "values": {"formation_energy_eV_per_atom": -0.531, "energy_above_hull_meV_per_atom": 15, "cohesive_energy_eV_per_atom": 2.54, "band_gap_eV": 0.0, "states_at_fermi_level_per_eV_per_atom": 0.1, "unenhanced_sommerfeld_coefficient_mJ_per_K2_per_mol_of_atoms": 0.23, "density_g_per_cm3": 6.67, "volume_Å3_per_atom": 39.96, "magnetic_order": "none", "formation_energy_with_spin_orbit_eV_per_atom": -0.473, "band_gap_with_spin_orbit_eV": 0.0, "states_at_fermi_level_with_spin_orbit_per_eV_per_atom": 0.1, "dimensions_of_bonding": 3, "is_polar": false, "nearest_neighbours_Å": {"Po–Po": 3.07, "K–Po": 3.66}, "neighbours": {"K": "9 Po at 3.66 to 3.93 Å", "Po1": "4 Po at 3.18 Å and 2 K at 3.85 Å", "Po2": "3 Po (1 at 3.07, 1 at 3.18 and 1 at 3.29 Å) and 4 K at 3.66 to 3.93 Å"}, "lowest_mixture_of_other_formulas": [{"formula": "K2Po3", "space_group": "Pnma", "share_of_atoms": 0.714, "formation_energy_eV_per_atom": -0.755, "structure_is_by_analogy": true}, {"formula": "Po", "space_group": "P3_221", "share_of_atoms": 0.286, "formation_energy_eV_per_atom": -0.024, "lies_below_the_elements_reference": true, "structure_is_by_analogy": true}], "energy_above_that_mixture_meV_per_atom": 15}, "structure": {"cell": {"a": 11.324, "b": 9.051, "c": 6.13, "beta": 117.08}, "sites": [["K", "4i", 0.3038, 0, 0.6352], ["Po", "2a", 0, 0, 0], ["Po", "8j", 0.0986, 0.2594, 0.7732]], "relaxed_in": "r²SCAN+rVV10", "before_relaxation": {"source": "a guess, made by putting other elements into another crystal's structure, with its cell estimated from like compounds, by learned potentials and a fit to DFT's volumes", "space_group": "C2/m", "cell": {"a": 11.637, "b": 9.228, "c": 5.911, "beta": 115.69}, "sites": [["K", "4i", 0.323, 0, 0.6571], ["Po", "2a", 0, 0, 0], ["Po", "8j", 0.1082, 0.2498, 0.7729]]}}, "notes_on_the_results": {"notes": ["The formation energy is relative to bcc K and simple cubic Po.", "Another structure of this formula, one built by analogy with a form of Cs₂Te₅, in space group Cmcm, lies 5 meV per atom above the crystal, which counts as a tie, and has nearly the same volume.", "The relaxed crystal is itself among the listed phases, one built by analogy with a form of Rb₂Te₅.", "No moments survive from a start with parallel spins.", "It has no gap, as the valence and conduction bands overlap, by at least 0.43 eV.", "With spin–orbit coupling it has no gap, as the valence and conduction bands overlap by at least 0.23 eV. Without it there is none, as they overlap by at least 0.43 eV. The two overlaps come from different k-points, so a change in them needn't all be the coupling's."]}, "run_times": {"relaxation_and_ground_state": ["The learned potential PET-MAD, first guess at the structure, which DFT may not use (7 atoms): 10 s on 4 vCPUs (Intel Xeon).", "Our DFT code, r²SCAN+rVV10 single point, 2 runs (7 atoms): 23 s (120 k-points, light settings) and 41 s (32 k-points, spin-polarised) on 4 vCPUs (Intel Xeon).", "Our DFT code, r²SCAN+rVV10 single point (7 atoms, 120 k-points, spin-polarised, light settings): 26 s on 16 vCPUs (Intel Xeon).", "Our DFT code, r²SCAN+rVV10 relaxation, unconverged (7 atoms, 147 k-points, 30 steps): 7.2 min on 16 vCPUs (Intel Xeon).", "Our DFT code, r²SCAN+rVV10 relaxation, 2 runs (7 atoms): 24 s (147 k-points, 2 steps) and 5.0 min (320 k-points, 15 steps) on 16 vCPUs (Intel Xeon).", "Our DFT code, r²SCAN+rVV10 single point with band energies, 3 runs (7 atoms, 175 k-points): from 10 s (bands at 10 k-points) to 37 s (bands at 248 k-points) on 16 vCPUs (Intel Xeon), summing to 69 s.", "Our DFT code, r²SCAN+rVV10 single point with density of states (7 atoms, 75 k-points, 600-point k-mesh for the density of states): 18 s on 16 vCPUs (Intel Xeon).", "Our DFT code, r²SCAN+rVV10+SOC single point with density of states (7 atoms, 75 k-points, 600-point k-mesh for the density of states): 3.5 min on 16 vCPUs (Intel Xeon).", "Our DFT code, r²SCAN+rVV10+SOC single point with band energies (7 atoms, 75 k-points, bands at 13 k-points): 61 s on 16 vCPUs (Intel Xeon).", "Together these used 5.2 vCPU-hours."]}}